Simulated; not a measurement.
{"formula": "PbTeO3", "space_group": "P4_1", "property": "surface energy and band edges", "of": {"face": "(1 0 1)", "terminations": ["half a plane of O, with half a plane of Te at 0.19 Å, half a plane of O at 1.34 Å, PbO (out of Pb2O) at 1.51 Å and 2 Pb at 2.68 Å beneath it as cut", "Pb (out of Pb2O), with half a plane of O at 0.10 Å, 2 O at 0.84 Å, half a plane of Te at 1.24 Å, half a plane of O at 1.35 Å and O at 2.02 Å beneath it as cut"]}, "method": {"name": "r²SCAN on a slab", "program": "dft"}, "notes": ["The cut isn't flat, but goes round some atoms.", "The cut breaks 5.7 Pb–O (2.45 to 2.65 Å) bonds per nm², besides 4.3 Pb–O (2.69 to 2.73 Å) contacts, for the two new faces together.", "The slab's two sides differ, so its energy and stress are their means, and any pair of numbers is in the order of the terminations.", "The slab is bare and stoichiometric. A learned potential (PET-OMat) chose its cut.", "The values leave out spin–orbit coupling.", "The remaining notes are on the crystal's structure and ground state.", "The gap in r²SCAN is typically 20 to 30% too narrow, by our tests.", "With spin–orbit coupling a gap in r²SCAN is usually too narrow, so it needn't be nearer the real one than the gap without."], "caution": "Some of these results are doubtful; see the notes after them.", "structure": {"cell": {"a": 5.363, "c": 11.998}, "sites": [["Pb", "4a", 0.2442, 0.2441, 0], ["Te", "4a", 0.2497, 0.2562, 0.4913], ["O", "4a", 0.018, 0.6143, 0.3387], ["O", "4a", 0.0634, 0.8801, 0.9521], ["O", "4a", 0.1215, 0.4773, 0.5976]], "relaxed_in": "r²SCAN", "starting_structure": "a calculated one from the Materials Project", "slab": {"atoms": 100, "thickness_A": 24.5, "surface_cell": {"a": 5.36, "b": 13.14, "gamma": 90.0}}}, "values": {"mean_surface_energy_J_per_m2": null, "ionisation_energy_eV": null, "electron_affinity_eV": null}, "ground_state": {"method": "r²SCAN", "program": "dft", "energy_above_hull_meV_per_atom": 0, "magnetic_order": "none"}, "notes_on_the_results": {"notes": ["As cut, the slab has an electric field inside, from a polar cut or from charge that passes between its sides, and it wasn't relaxed. Another termination of this face needn't have one. Such a field tilts a slab's levels, and makes its energy depend on its thickness. So its figures are unreliable, and none is given as a value."], "on_the_method": {"known_error": "None applies, since it gives no value."}}, "run_times": {"this_property": ["The learned potential PET-OMat, first guess at the structure, which DFT may not use (20 atoms): 11 s on 4 vCPUs (AMD EPYC).", "The learned potential PET-OMat, screening and relaxations of candidate slabs, 6 runs: from 1.9 min (at most 128 atoms, 1 face) to 15 min (at most 128 atoms, 13 faces) on 16 vCPUs, summing to 33 min.", "r²SCAN relaxation in a fixed cell, 6 runs (6 k-points, cell with vacuum): from 26 s (40 atoms, 8 steps) to 3.4 min (100 atoms, 7 steps) on 16 vCPUs, summing to 9.2 min.", "r²SCAN single point, 20 runs: from 16 s (40 atoms, 8 k-points, cell with vacuum) to 8.7 min (100 atoms, 44 k-points, cell with vacuum) on 16 vCPUs, summing to 44 min.", "r²SCAN single point, 6 runs: from 21 s (20 atoms, 42 k-points) to 46 s (40 atoms, 6 k-points, cell with vacuum) on 4 vCPUs (AMD EPYC), summing to 2.8 min.", "r²SCAN single point (200 atoms, 30 k-points, cell with vacuum): 8.3 min on 32 vCPUs (AMD EPYC).", "r²SCAN single point with band energies, 3 runs (cell with vacuum): from 61 s (60 atoms, 8 k-points, bands at 18 k-points) to 2.6 min (100 atoms, 6 k-points, bands at 14 k-points) on 16 vCPUs, summing to 5.9 min.", "r²SCAN single point with band energies, 2 runs (20 atoms, bands at 1 k-point): 10 s (16 k-points) and 11 s (18 k-points) on 4 vCPUs (AMD EPYC).", "HSE06 single point with band energies (20 atoms, 16 k-points, bands at 3 k-points): 33 s on 16 vCPUs (AMD EPYC).", "HSE06 single point, 3 runs (cell with vacuum): from 83 s (40 atoms, 6 k-points) to 1.9 min (60 atoms, 4 k-points) on 16 vCPUs (AMD EPYC), summing to 5.0 min.", "Together these used 31 vCPU-hours.", "These runs were for 8 cuts of its faces together."]}}